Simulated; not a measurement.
{"formula": "IrO2", "space_group": "Pa-3", "property": "vacancy", "of": {"defect": "O vacancy", "charge": 0}, "method": {"name": "r²SCAN supercell, relaxed in a fixed cell", "program": "dft", "known_error": "In 25 pure metals the vacancy's energy was 0.3 eV from the measured one on average and up to 1.1 eV off, and O's in twelve oxides 0.8 eV and up to 1.9; no alloy or metallic compound was checked, and of magnetic compounds only two oxides, whose O vacancies were 0.3 and 0.9 eV too high."}, "notes": ["It is in a ferromagnetic supercell of 96 atoms that repeats every 9.8 Å.", "In the compound the chemical potential of O is at most its element's, and wherever it is lower, the vacancy costs less by as much.", "The values leave out spin–orbit coupling.", "The remaining notes are on the crystal's structure and ground state.", "A real form can lie above another if it is made at high pressure or temperature. DFT can also misrank two forms, as r²SCAN puts rutile above anatase, and hcp Co above bcc.", "Without a U, r²SCAN can turn an insulating oxide or halide with moments into a metal.", "r²SCAN can give a metal moments that are too large, or that the real one lacks, and can choose the wrong order."], "caution": "The crystal's structure or ground state is in some doubt; see the notes after the results.", "structure": {"cell": {"a": 4.884}, "sites": [["Ir", "4a", 0, 0, 0], ["O", "8c", 0.3494, 0.3494, 0.3494]], "relaxed_in": "r²SCAN", "starting_structure": "a calculated one from the Materials Project"}, "values": {"formation_energy_with_its_atom_put_in_its_element_eV": 4.06, "the_same_with_no_atom_moved_eV": 4.26, "element_as": "O₂ molecules", "change_of_net_moment_muB": -2.0}, "ground_state": {"method": "r²SCAN", "program": "dft", "energy_above_hull_meV_per_atom": 82, "magnetic_order": "ferromagnetic"}, "notes_on_the_results": {"notes": ["Relaxing moves the nearest atoms: 3 Ir by 0.08 Å inwards.", "A learned potential (PET-OMat) gave DFT its first guess, and found no other low minimum by pushing the atoms around this vacancy.", "The remaining notes are on the crystal's structure and ground state.", "The crystal lies 82 meV per atom above another structure of this formula, a measured one (COD 2101854) in space group P4_2/mnm.", "Spin–orbit coupling takes the ground state's density of states at the Fermi level from 0.48 to 0.60 per eV per atom."]}, "run_times": {"this_property": ["The learned potential PET-OMat, relaxations of a supercell with a vacancy (95 atoms, 1 defect position): 43 s on 16 vCPUs (AMD EPYC).", "r²SCAN relaxation in a fixed cell, 2 runs (3×3×3 k-mesh, spin-polarised, 4 steps): 81 s (95 atoms) and 1.9 min (96 atoms) on 16 vCPUs.", "r²SCAN single point, 2 runs (12 atoms, spin-polarised): 9 s (6×6×6 k-mesh) and 43 s (2,000 k-points) on 4 vCPUs.", "r²SCAN single point (95 atoms, 3×3×3 k-mesh, spin-polarised): 70 s on 16 vCPUs (Intel Xeon).", "r²SCAN single point (95 atoms, 250 k-points, spin-polarised): 6.1 min on 32 vCPUs (AMD EPYC).", "Together these used 4.7 vCPU-hours.", "Its runs, timed or not, include those on the perfect crystal, but not any shared ones behind its element's energy."]}}